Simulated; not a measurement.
{"formula": "Mg2Ag4Ga", "space_group": "P1", "property": "electric field gradients and quadrupole couplings", "method": {"name": "r²SCAN", "program": "dft", "known_error": "In our tests on 74 crystals, 83 quadrupole couplings of various elements lay typically 10% from the measured ones, and within 25% four times in five, though small ones can be far off."}, "notes": ["The gradients are for atoms at rest. Vzz is the tensor's principal value of largest size. A coupling is the size of eQVzz/h, for the isotope's tabulated quadrupole moment Q (Stone, IAEA, INDC(NDS)-0833, 2021). A site's number counts its element's sites in the structure's order."], "caution": "Some of these results are doubtful; see the notes after them.", "values": {"sites": {"Mg1": {"Vzz_1e21_V_per_m2": 0.42, "asymmetry": 0.77, "isotope": "25Mg", "quadrupole_coupling_size_MHz": 2.02, "highest_NQR_line_MHz": 0.555}, "Mg2": {"Vzz_1e21_V_per_m2": -0.46, "asymmetry": 0.3, "isotope": "25Mg", "quadrupole_coupling_size_MHz": 2.24, "highest_NQR_line_MHz": 0.659}, "Mg3": {"Vzz_1e21_V_per_m2": -0.54, "asymmetry": 0.49, "isotope": "25Mg", "quadrupole_coupling_size_MHz": 2.59, "highest_NQR_line_MHz": 0.746}, "Mg4": {"Vzz_1e21_V_per_m2": 0.48, "asymmetry": 0.51, "isotope": "25Mg", "quadrupole_coupling_size_MHz": 2.3, "highest_NQR_line_MHz": 0.659}, "Ag1": {"Vzz_1e21_V_per_m2": 2.74, "asymmetry": 0.76}, "Ag2": {"Vzz_1e21_V_per_m2": -4.55, "asymmetry": 0.52}, "Ag3": {"Vzz_1e21_V_per_m2": 3.59, "asymmetry": 0.81}, "Ag4": {"Vzz_1e21_V_per_m2": -3.72, "asymmetry": 0.47}, "Ag5": {"Vzz_1e21_V_per_m2": 1.49, "asymmetry": 0.68}, "Ag6": {"Vzz_1e21_V_per_m2": -1.81, "asymmetry": 1.0}, "Ag7": {"Vzz_1e21_V_per_m2": 4.32, "asymmetry": 0.52}, "Ag8": {"Vzz_1e21_V_per_m2": -5.56, "asymmetry": 0.67}, "Ga1": {"Vzz_1e21_V_per_m2": 5.86, "asymmetry": 0.32, "Vzz_axis": "along a (towards a neighbouring Ag)", "isotope": "69Ga", "quadrupole_coupling_size_MHz": 24.2, "highest_NQR_line_MHz": 12.3}, "Ga2": {"Vzz_1e21_V_per_m2": -5.48, "asymmetry": 0.23, "Vzz_axis": "towards a neighbouring Ag", "isotope": "69Ga", "quadrupole_coupling_size_MHz": 22.6, "highest_NQR_line_MHz": 11.4}}}, "structure": {"cell": {"a": 5.827, "b": 7.071, "c": 7.12, "alpha": 118.76, "beta": 89.15, "gamma": 103.21}, "sites": [["Mg", "1a", 0, 0, 0], ["Mg", "1a", 0.0553, 0.1267, 0.4853], ["Mg", "1a", 0.1829, 0.6745, 0.1319], ["Mg", "1a", 0.5571, 0.1197, 0.4658], ["Ag", "1a", 0.2367, 0.8174, 0.5827], ["Ag", "1a", 0.3532, 0.3981, 0.3125], ["Ag", "1a", 0.3358, 0.2761, 0.8724], ["Ag", "1a", 0.4947, 0.0024, 0.0257], ["Ag", "1a", 0.7294, 0.8079, 0.5697], ["Ag", "1a", 0.6955, 0.7063, 0.1301], ["Ag", "1a", 0.8199, 0.2658, 0.883], ["Ag", "1a", 0.918, 0.5455, 0.7165], ["Ga", "1a", 0.4348, 0.5745, 0.741], ["Ga", "1a", 0.8546, 0.411, 0.3014]], "relaxed_in": "r²SCAN", "starting_structure": "a calculated one from the Alexandria database"}, "ground_state": {"method": "r²SCAN", "program": "dft", "energy_above_hull_meV_per_atom": 45, "magnetic_order": "none"}, "notes_on_the_results": {"notes": ["By Löwdin's projections, Ga1's p orbital along the axis of Vzz holds 0.92 electrons, and the two across it 1.06 each on average; Ga2's p orbital along the axis of Vzz holds 1.07 electrons, and the two across it 1.01 each on average. These counts move charge from anions to cations, so they compare only between sites with like neighbours, and to about 0.03 electron. In our tests an imbalance of under 0.2 electron followed the gradient poorly.", "At Mg1, Mg2, Mg3, Mg4, Ag1, Ag2, Ag3, Ag4, Ag5, Ag6, Ag7 and Ag8, a coarser mesh of k-points may change the gradient by up to a quarter, or by 0.04 × 10²¹ V/m² where it is small.", "Where the asymmetry is near 1, Vzz's sign and axis say little."]}, "run_times": {"this_property": ["r²SCAN single point with electric field gradients, 2 runs (14 atoms): 32 s (378 k-points) and 59 s (792 k-points) on 16 vCPUs (AMD EPYC).", "r²SCAN single point (14 atoms, 378 k-points): 2.7 min on 16 vCPUs (Intel Xeon).", "Together these used 68 vCPU-minutes."]}}